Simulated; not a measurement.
{"formula": "BiSbTe3", "space_group": "P2/m", "property": "shifts of the vibrations at Γ with pressure", "method": {"name": "harmonic modes at Γ, from force constants by displacements in r²SCAN+rVV10, in cells with 2% less and more volume, with the shape and atoms relaxed", "program": "The DFT code, with our own scripts for the modes and their slopes", "known_error": "In our tests on 14 insulators without moments, half of 62 measured slopes, all under 10 cm⁻¹ per GPa, were met within 0.4, and nine in ten within 1.1."}, "notes": ["A Grüneisen parameter is −d ln ν/d ln V, and a slope is that times the frequency over the bulk modulus, both at zero pressure and 0 K.", "Under 50 cm⁻¹ neither a Grüneisen parameter nor a slope counts as a value, since a small error in the forces can change them much.", "In our tests, two codes' Grüneisen parameters differed by up to 0.15 for lines above 170 cm⁻¹, and mostly by up to 0.4 for those from 90 to 150, and none under 90 was compared. For a line near 90 cm⁻¹ that pressure softens fast, they were −5.9 and −4.4.", "Polar modes are taken at their transverse frequencies.", "The cell's angles change too, so the axes' changes needn't add up to the volume's.", "The vibrations are calculated without spin–orbit coupling, which can shift them with such heavy atoms.", "The remaining notes are on the crystal's structure and ground state.", "The ground state's two gaps alone don't show whether spin–orbit coupling has inverted the bands.", "Without spin–orbit coupling, the gap in r²SCAN+rVV10 of a compound of Pb, Bi or Po can be far wider than the real one, as it is in PbTe and Bi₂Te₃.", "With spin–orbit coupling a gap in r²SCAN+rVV10 is usually too narrow, unless the bands are inverted, so it needn't be nearer the real one than the gap without."], "values": {"highest_mode_slope_cm-1_per_GPa": 2.1, "highest_mode_gruneisen_parameter": 0.4, "least_gruneisen_parameter_of_modes_from_50_cm-1": 0.2, "modes": [{"frequency_cm-1": 35, "symmetry": "Bu", "allowed_in": "infrared", "gruneisen_parameter": null, "slope_cm-1_per_GPa": null, "kinetic_energy_and_motion": "Bi 41%, Sb 39%, Te 21%"}, {"frequency_cm-1": 42, "symmetry": "Bg", "allowed_in": "Raman", "gruneisen_parameter": null, "slope_cm-1_per_GPa": null, "kinetic_energy_and_motion": "Bi 54%, Te 31%, Sb 15%"}, {"frequency_cm-1": 42, "symmetry": "Ag", "allowed_in": "Raman", "gruneisen_parameter": null, "slope_cm-1_per_GPa": null, "kinetic_energy_and_motion": "Bi 46%, Te 33%, Sb 22%"}, {"frequency_cm-1": 44, "symmetry": "Au", "allowed_in": "infrared", "gruneisen_parameter": null, "slope_cm-1_per_GPa": null, "kinetic_energy_and_motion": "Bi 41%, Te 34%, Sb 25%"}, {"frequency_cm-1": 54, "symmetry": "Bu", "allowed_in": "infrared", "gruneisen_parameter": 1.0, "slope_cm-1_per_GPa": 1.8, "kinetic_energy_and_motion": "Te 55%, Bi 44%"}, {"frequency_cm-1": 55, "symmetry": "Ag", "allowed_in": "Raman", "gruneisen_parameter": 0.7, "slope_cm-1_per_GPa": 1.4, "kinetic_energy_and_motion": "Bi 53%, Te 29%, Sb 18%"}, {"frequency_cm-1": 56, "symmetry": "Bg", "allowed_in": "Raman", "gruneisen_parameter": 0.4, "slope_cm-1_per_GPa": 0.7, "kinetic_energy_and_motion": "Te 45%, Sb 39%, Bi 16%"}, {"frequency_cm-1": 63, "symmetry": "Au", "allowed_in": "infrared", "gruneisen_parameter": 2.7, "slope_cm-1_per_GPa": 6.1, "kinetic_energy_and_motion": "Sb 53%, Te 41%; stretches Sb–Te"}, {"frequency_cm-1": 65, "symmetry": "Ag", "allowed_in": "Raman", "gruneisen_parameter": 1.6, "slope_cm-1_per_GPa": 3.7, "kinetic_energy_and_motion": "Te 59%, Sb 28%"}, {"frequency_cm-1": 72, "symmetry": "Bu", "allowed_in": "infrared", "gruneisen_parameter": 1.4, "slope_cm-1_per_GPa": 3.6, "kinetic_energy_and_motion": "Te 54%, Sb 45%; stretches Sb–Te and Bi–Te"}, {"frequency_cm-1": 76, "symmetry": "Ag", "allowed_in": "Raman", "gruneisen_parameter": 0.7, "slope_cm-1_per_GPa": 1.9, "kinetic_energy_and_motion": "Te 64%, Bi 19%, Sb 18%"}, {"frequency_cm-1": 82, "symmetry": "Au", "allowed_in": "infrared", "gruneisen_parameter": 2.4, "slope_cm-1_per_GPa": 6.8, "kinetic_energy_and_motion": "Te 76%, Bi 22%; stretches Bi–Te"}, {"frequency_cm-1": 83, "symmetry": "Bu", "allowed_in": "infrared", "gruneisen_parameter": 1.9, "slope_cm-1_per_GPa": 5.6, "kinetic_energy_and_motion": "Te 86%; stretches Bi–Te"}, {"frequency_cm-1": 95, "symmetry": "Bg", "allowed_in": "Raman", "gruneisen_parameter": 0.9, "slope_cm-1_per_GPa": 2.9, "kinetic_energy_and_motion": "Te 60%, Sb 21%, Bi 19%; stretches Bi–Te and Sb–Te"}, {"frequency_cm-1": 100, "symmetry": "Bu", "allowed_in": "infrared", "gruneisen_parameter": 0.5, "slope_cm-1_per_GPa": 1.8, "kinetic_energy_and_motion": "Te 97%; stretches Sb–Te"}, {"frequency_cm-1": 101, "symmetry": "Au", "allowed_in": "infrared", "gruneisen_parameter": 0.6, "slope_cm-1_per_GPa": 2.2, "kinetic_energy_and_motion": "Te 98%; stretches Sb–Te"}, {"frequency_cm-1": 104, "symmetry": "Au", "allowed_in": "infrared", "gruneisen_parameter": 0.7, "slope_cm-1_per_GPa": 2.5, "kinetic_energy_and_motion": "Te 98%; stretches Bi–Te"}, {"frequency_cm-1": 104, "symmetry": "Bu", "allowed_in": "infrared", "gruneisen_parameter": 0.6, "slope_cm-1_per_GPa": 2.2, "kinetic_energy_and_motion": "Te 99%; stretches Bi–Te"}, {"frequency_cm-1": 107, "symmetry": "Bu", "allowed_in": "infrared", "gruneisen_parameter": 0.7, "slope_cm-1_per_GPa": 2.6, "kinetic_energy_and_motion": "Te 92%; stretches Sb–Te"}, {"frequency_cm-1": 108, "symmetry": "Ag", "allowed_in": "Raman", "gruneisen_parameter": 1.3, "slope_cm-1_per_GPa": 5.0, "kinetic_energy_and_motion": "Te 76%; stretches Bi–Te"}, {"frequency_cm-1": 112, "symmetry": "Ag", "allowed_in": "Raman", "gruneisen_parameter": 0.9, "slope_cm-1_per_GPa": 3.4, "kinetic_energy_and_motion": "Te 67%, Bi 18%; stretches Bi–Te"}, {"frequency_cm-1": 112, "symmetry": "Bg", "allowed_in": "Raman", "gruneisen_parameter": 0.9, "slope_cm-1_per_GPa": 3.8, "kinetic_energy_and_motion": "Te 64%, Sb 25%; stretches Sb–Te and Bi–Te"}, {"frequency_cm-1": 115, "symmetry": "Bu", "allowed_in": "infrared", "gruneisen_parameter": 0.5, "slope_cm-1_per_GPa": 2.2, "kinetic_energy_and_motion": "Te 94%; stretches Bi–Te"}, {"frequency_cm-1": 127, "symmetry": "Bu", "allowed_in": "infrared", "gruneisen_parameter": 0.6, "slope_cm-1_per_GPa": 2.8, "kinetic_energy_and_motion": "Te 49%, Sb 30%, Bi 21%; stretches Sb–Te and Bi–Te"}, {"frequency_cm-1": 144, "symmetry": "Ag", "allowed_in": "Raman", "gruneisen_parameter": 0.4, "slope_cm-1_per_GPa": 1.9, "kinetic_energy_and_motion": "Sb 42%, Te 32%, Bi 25%; stretches Sb–Te and Bi–Te"}, {"frequency_cm-1": 147, "symmetry": "Bu", "allowed_in": "infrared", "gruneisen_parameter": 0.2, "slope_cm-1_per_GPa": 1.0, "kinetic_energy_and_motion": "Te 46%, Sb 38%, Bi 16%; stretches Sb–Te"}, {"frequency_cm-1": 161, "symmetry": "Ag", "allowed_in": "Raman", "gruneisen_parameter": 0.4, "slope_cm-1_per_GPa": 2.1, "kinetic_energy_and_motion": "Sb 46%, Te 41%; stretches Sb–Te"}], "bulk_modulus_GPa": 28, "percent_change_of_axes_for_1_percent_of_volume": {"a": 0.17, "b": 0.17, "c": 0.63}}, "structure": {"cell": {"a": 7.521, "b": 4.338, "c": 10.715, "beta": 103.49}, "sites": [["Bi", "2m", 0.3964, 0, 0.1946], ["Sb", "2n", 0.1015, 0.5, 0.8087], ["Te", "1a", 0, 0, 0], ["Te", "1e", 0.5, 0.5, 0], ["Te", "2m", 0.207, 0, 0.6467], ["Te", "2n", 0.2762, 0.5, 0.3593]], "relaxed_in": "r²SCAN+rVV10", "starting_structure": "an ordered model of a disordered alloy, made by putting other elements into a structure from the Materials Project or the Crystallography Open Database and relaxing it with the learned potential PET-OMat"}, "ground_state": {"method": "r²SCAN+rVV10", "program": "dft", "energy_above_hull_meV_per_atom": 0, "magnetic_order": "none"}, "notes_on_the_results": {"notes": ["A separate calculation of its harmonic spectrum, by frozen waves, found no imaginary mode at its own wavevectors."]}, "run_times": {"this_property": ["r²SCAN+rVV10 relaxation in a fixed cell, 9 runs (10 atoms, 120 k-points): from 9 s (3 steps) to 23 s (5 steps) on 16 vCPUs (AMD EPYC), summing to 2.5 min.", "r²SCAN+rVV10 finite-difference Γ-point phonons with their ground state, 4 runs (10 atoms): from 3.0 min (120 k-points) to 9.8 min (432 k-points) on 16 vCPUs (AMD EPYC), summing to 31 min.", "Together these used 8.9 vCPU-hours."]}}